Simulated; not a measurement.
{"material": "amorphous Ta₀.₈Sn₀.₂O₂.₄ on monolayer WSe₂", "family": "amorphous insulators on monolayer channels", "design": {"channel": "WSe2", "host": "Ta", "guest": "Sn", "share": 0.2, "nitrogen": 0}, "what": "one cell of amorphous Ta₀.₈Sn₀.₂O₂.₄", "formula": "Sn6Ta24O72", "method": "Quenched from the melt with the learned potential PET-MAD, which also gave the vibrations, and relaxed with its cell in r²SCAN (our DFT code). The gap with vibrations is from one snapshot, so its difference from the gap at rest is noisy. A gap is at Γ. It passes over one filled level for every 20 anions, and up to as many empty ones that are spread over fewer than ten atoms. The optical permittivity is from r²SCAN in VASP.", "check_against_measurements": {"summary": "This method failed its check, against 20 barriers for holes by photoemission on MoS₂ and WS₂ of one or more layers. A change of insulator was 1.31 eV off (root mean square), where 0.5 was allowed and predicting no change gives 1.28. The values were 1.0 eV off, and the worst, one each of TiO₂ and ZnO, 2.5 eV. Three changes of channel on silica were 0.95 eV off, against 0.57. Six conduction edges by internal photoemission were from 0.4 eV too low to 1.4 eV too high. These figures are from before hydrogen was tethered to the anions in the melt. The channel's gap, which the barrier for electrons subtracts, is unchecked, as are the density, the permittivity and the bonds.", "properties": {}}, "caveats": ["By our own rule, a cell is partly crystallised if its cations' strongest Bragg peak is over half a perfect crystal's. Glassy ones have 0.15 to 0.4 of it, and some lie between.", "The hybrid's gaps of these glasses can miss those of real films by about 2 eV either way. Silica's is 9.9 eV against a measured 8.9 (Afanas'ev and Stesmans, 2000)."], "quench_ps": 14.7, "partly_crystallised": false, "density_g_cm3": 7.062, "optical_permittivity_zz": 4.12, "gap_ev": {"r2scan": 3.565, "hse06": 4.649, "dielectric_dependent_pbe0": 5.338, "dielectric_dependent_pbe0_with_vibrations": 4.945}, "cations": {"Sn": {"anions_around": 5.167, "median_bond_angstrom": 2.023}, "Ta": {"anions_around": 5.708, "median_bond_angstrom": 1.955}}, "largest_force_left_ev_angstrom": 0.028, "structure_from_learned_potential": {"lattice_angstrom": [[11.325, 0.0, 0.0], [0.0, 11.325, 0.0], [0.0, 0.0, 11.325]], "sites_fractional": [["O", 0.1875, 0.6493, 0.2394], ["O", 0.1754, 0.7859, 0.7714], ["O", 0.2601, 0.9034, 0.0558], ["O", 0.2829, 0.4636, 0.8771], ["Ta", 0.8547, 0.7672, 0.6025], ["O", 0.932, 0.8851, 0.7225], ["O", 0.7525, 0.1437, 0.5581], ["O", 0.2452, 0.438, 0.334], ["O", 0.6244, 0.6922, 0.9483], ["Ta", 0.9475, 0.0458, 0.795], ["Sn", 0.4828, 0.4209, 0.7358], ["Ta", 0.2643, 0.6158, 0.8217], ["O", 0.6195, 0.1687, 0.8645], ["O", 0.3787, 0.425, 0.59], ["Sn", 0.5807, 0.6971, 0.7812], ["O", 0.2149, 0.8611, 0.3545], ["O", 0.409, 0.7407, 0.2273], ["Ta", 0.3884, 0.8813, 0.9429], ["O", 0.5977, 0.0702, 0.3541], ["O", 0.6247, 0.3184, 0.6746], ["O", 0.5078, 0.2809, 0.3166], ["O", 0.0116, 0.9259, 0.9126], ["O", 0.1297, 0.9554, 0.5662], ["O", 0.0391, 0.3962, 0.737], ["Ta", 0.2769, 0.1536, 0.7947], ["O", 0.4749, 0.8466, 0.7762], ["Ta", 0.1474, 0.7739, 0.5921], ["Ta", 0.6865, 0.7932, 0.0653], ["O", 0.093, 0.5884, 0.8581], ["O", 0.9708, 0.1477, 0.6672], ["O", 0.4445, 0.2467, 0.0942], ["O", 0.2255, 0.5969, 0.6547], ["O", 0.7182, 0.7726, 0.7002], ["O", 0.6522, 0.8481, 0.2271], ["Ta", 0.3781, 0.3684, 0.9987], ["Sn", 0.4388, 0.9189, 0.6069], ["O", 0.3165, 0.0423, 0.6724], ["Sn", 0.7297, 0.0885, 0.9681], ["Ta", 0.0877, 0.2137, 0.0086], ["Ta", 0.6849, 0.9299, 0.3645], ["O", 0.9858, 0.4272, 0.2705], ["O", 0.3632, 0.0166, 0.4633], ["Ta", 0.0859, 0.7482, 0.3299], ["O", 0.8847, 0.6576, 0.8643], ["O", 0.766, 0.9172, 0.9945], ["Ta", 0.9524, 0.4896, 0.8741], ["Ta", 0.2635, 0.5097, 0.5092], ["Ta", 0.0128, 0.759, 0.8432], ["Ta", 0.352, 0.5869, 0.25], ["O", 0.8023, 0.6953, 0.12], ["O", 0.5074, 0.5117, 0.2619], ["O", 0.7793, 0.0494, 0.7744], ["O", 0.5093, 0.4168, 0.9145], ["O", 0.623, 0.5404, 0.707], ["O", 0.6538, 0.117, 0.1218], ["O", 0.5483, 0.0495, 0.6429], ["O", 0.3138, 0.801, 0.5778], ["O", 0.0064, 0.6942, 0.6706], ["O", 0.391, 0.2677, 0.7782], ["O", 0.9928, 0.2336, 0.4247], ["O", 0.4115, 0.0217, 0.2206], ["O", 0.0055, 0.3411, 0.9504], ["Ta", 0.1149, 0.3282, 0.3216], ["Sn", 0.8281, 0.1808, 0.4078], ["O", 0.071, 0.7476, 0.0043], ["Ta", 0.2207, 0.0824, 0.5202], ["O", 0.0298, 0.8617, 0.2124], ["O", 0.6473, 0.4499, 0.4829], ["O", 0.7682, 0.8419, 0.4822], ["O", 0.8999, 0.1362, 0.9387], ["O", 0.1296, 0.2765, 0.163], ["O", 0.3406, 0.4849, 0.1072], ["O", 0.1102, 0.1228, 0.849], ["O", 0.8227, 0.0212, 0.3373], ["O", 0.5223, 0.8861, 0.0277], ["O", 0.8679, 0.3516, 0.5707], ["O", 0.9138, 0.5095, 0.0383], ["O", 0.2482, 0.2475, 0.9587], ["O", 0.1875, 0.2089, 0.6364], ["O", 0.3364, 0.7205, 0.933], ["Ta", 0.6593, 0.1508, 0.6957], ["Ta", 0.6194, 0.4077, 0.3286], ["O", 0.0647, 0.0674, 0.0872], ["O", 0.1513, 0.6508, 0.4681], ["O", 0.8217, 0.4467, 0.7816], ["O", 0.736, 0.4979, 0.2395], ["Ta", 0.7517, 0.4627, 0.6231], ["O", 0.1224, 0.3992, 0.5036], ["Ta", 0.5195, 0.1463, 0.2152], ["Ta", 0.0954, 0.9017, 0.0688], ["O", 0.3682, 0.6017, 0.4198], ["Sn", 0.3852, 0.885, 0.3298], ["O", 0.3555, 0.0376, 0.8878], ["O", 0.5265, 0.8633, 0.4476], ["O", 0.9446, 0.6582, 0.3011], ["O", 0.1995, 0.1852, 0.3892], ["Ta", 0.8826, 0.5482, 0.1955], ["O", 0.4281, 0.5999, 0.7613], ["O", 0.8205, 0.6028, 0.5699], ["O", 0.0012, 0.8021, 0.4829], ["Ta", 0.0274, 0.3024, 0.6093], ["O", 0.7403, 0.2866, 0.3089]]}, "structure_after_r2scan": {"lattice_angstrom": [[11.408, -0.072, -0.053], [-0.072, 11.26, 0.126], [-0.053, 0.126, 11.364]], "sites_fractional": [["O", 0.19, 0.6533, 0.2407], ["O", 0.1767, 0.7843, 0.7692], ["O", 0.2648, 0.8988, 0.0592], ["O", 0.279, 0.4631, 0.883], ["Ta", 0.85, 0.7681, 0.6113], ["O", 0.9303, 0.886, 0.726], ["O", 0.7507, 0.1521, 0.555], ["O", 0.2453, 0.4395, 0.3345], ["O", 0.6205, 0.6904, 0.9507], ["Ta", 0.9452, 0.047, 0.7996], ["Sn", 0.4831, 0.4207, 0.7357], ["Ta", 0.2635, 0.6147, 0.8203], ["O", 0.6216, 0.1671, 0.8612], ["O", 0.3787, 0.4272, 0.5909], ["Sn", 0.5778, 0.6958, 0.7839], ["O", 0.2132, 0.867, 0.3509], ["O", 0.4102, 0.7453, 0.2293], ["Ta", 0.3892, 0.8792, 0.9444], ["O", 0.6034, 0.0687, 0.3553], ["O", 0.6233, 0.3197, 0.6762], ["O", 0.507, 0.2797, 0.3232], ["O", 0.0147, 0.9247, 0.9134], ["O", 0.1288, 0.9535, 0.5677], ["O", 0.0364, 0.3942, 0.7358], ["Ta", 0.2745, 0.1532, 0.7916], ["O", 0.4741, 0.8452, 0.7763], ["Ta", 0.1468, 0.772, 0.5887], ["Ta", 0.6849, 0.792, 0.0658], ["O", 0.0921, 0.5863, 0.8556], ["O", 0.9688, 0.1482, 0.6685], ["O", 0.4505, 0.2529, 0.0989], ["O", 0.2232, 0.5947, 0.6543], ["O", 0.715, 0.7749, 0.7051], ["O", 0.6549, 0.8426, 0.2286], ["Ta", 0.3794, 0.3721, 0.002], ["Sn", 0.4367, 0.9195, 0.6071], ["O", 0.3189, 0.0449, 0.6698], ["Sn", 0.7278, 0.0899, 0.9707], ["Ta", 0.0985, 0.2152, 0.0127], ["Ta", 0.6832, 0.9243, 0.3656], ["O", 0.986, 0.4259, 0.2658], ["O", 0.3626, 0.0177, 0.4628], ["Ta", 0.0844, 0.7495, 0.329], ["O", 0.8872, 0.6564, 0.86], ["O", 0.7632, 0.9177, 0.9933], ["Ta", 0.9524, 0.4856, 0.8735], ["Ta", 0.2628, 0.5103, 0.5087], ["Ta", 0.0162, 0.7587, 0.8426], ["Ta", 0.3501, 0.5902, 0.2501], ["O", 0.8043, 0.6956, 0.1147], ["O", 0.5074, 0.5157, 0.2674], ["O", 0.7795, 0.0486, 0.7692], ["O", 0.5078, 0.4189, 0.9139], ["O", 0.6222, 0.5418, 0.7094], ["O", 0.6561, 0.1206, 0.122], ["O", 0.551, 0.0463, 0.6405], ["O", 0.3137, 0.8009, 0.5761], ["O", 0.0056, 0.6983, 0.6692], ["O", 0.3883, 0.2692, 0.7759], ["O", 0.9864, 0.2367, 0.4247], ["O", 0.4159, 0.0251, 0.2205], ["O", 0.0125, 0.34, 0.9517], ["Ta", 0.113, 0.3305, 0.3222], ["Sn", 0.8242, 0.1787, 0.4017], ["O", 0.0763, 0.7439, 0.0034], ["Ta", 0.2203, 0.0813, 0.5197], ["O", 0.0281, 0.8608, 0.2078], ["O", 0.6499, 0.4502, 0.4825], ["O", 0.7698, 0.8419, 0.4863], ["O", 0.8957, 0.134, 0.9389], ["O", 0.1356, 0.2785, 0.1653], ["O", 0.3446, 0.4887, 0.109], ["O", 0.1104, 0.1273, 0.8498], ["O", 0.8223, 0.0181, 0.3378], ["O", 0.524, 0.8868, 0.0278], ["O", 0.8684, 0.3585, 0.5721], ["O", 0.9081, 0.5035, 0.0349], ["O", 0.2564, 0.2438, 0.9614], ["O", 0.1857, 0.2066, 0.6349], ["O", 0.336, 0.7183, 0.9322], ["Ta", 0.6606, 0.1493, 0.6929], ["Ta", 0.6179, 0.4097, 0.3297], ["O", 0.0717, 0.0654, 0.084], ["O", 0.1524, 0.6501, 0.4669], ["O", 0.8208, 0.4404, 0.7837], ["O", 0.7361, 0.4993, 0.2393], ["Ta", 0.7486, 0.4599, 0.6263], ["O", 0.1225, 0.3984, 0.5019], ["Ta", 0.5251, 0.1498, 0.2188], ["Ta", 0.1005, 0.898, 0.0675], ["O", 0.3671, 0.6038, 0.4193], ["Sn", 0.3831, 0.8877, 0.3307], ["O", 0.3516, 0.0332, 0.8843], ["O", 0.5256, 0.8633, 0.4476], ["O", 0.9477, 0.6546, 0.2953], ["O", 0.1923, 0.184, 0.3892], ["Ta", 0.8809, 0.5475, 0.1901], ["O", 0.4259, 0.5985, 0.7618], ["O", 0.8163, 0.6052, 0.5782], ["O", 0.0053, 0.8005, 0.4764], ["Ta", 0.0242, 0.3027, 0.6083], ["O", 0.7349, 0.2848, 0.3024]]}, "run_times": ["r²SCAN and HSE06 on the channel in our DFT code, 2 runs (3 to 12 atoms): 24 to 45 s each on 16 vCPUs (AMD EPYC, Intel Xeon).", "melt, quench and vibrations of the glass with PET-MAD, 6 runs (102 atoms): 1,442 to 3,278 s each on 4 vCPUs (AMD EPYC, Intel Xeon).", "r²SCAN relaxation of the glass in our DFT code, 6 runs (102 atoms): 139 to 567 s each on 16 vCPUs (AMD EPYC).", "levels of the glass in our DFT code, once with HSE06 and twice with dielectric-dependent PBE0, 6 runs (102 atoms): 255 to 603 s each on 16 vCPUs (AMD EPYC).", "melt and quench of the film with PET-MAD, 16 runs (131 atoms): 1,231 to 3,398 s each on 4 vCPUs (AMD EPYC, Intel Xeon).", "relaxation of the sheet on the film with PET-MAD and D3, 16 runs (167 atoms): 422 to 732 s each on 4 vCPUs (AMD EPYC).", "r²SCAN+rVV10 relaxation of the stack in our DFT code, 16 runs (167 atoms): 86 to 180 s each on 16 vCPUs (AMD EPYC, Intel Xeon)."]}